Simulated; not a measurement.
{"material": "amorphous SiO₂/largely crystalline HfO₂ with an oxide layer of 50% Dy and 50% Hg", "family": "dipole layers between amorphous silica and largely crystalline hafnia", "design": {"dopant": "Hg", "codopant": "Dy", "share": 50}, "added_cations_1e14_per_cm2": {"Dy": 3.63, "Hg": 3.63}, "method": "Learned potentials made this structure. NEP89 quenched the two films, and PET-MAD relaxed them, and then, with every mass set to 25 u, melted the middle of the stack at 5000 K, held it at 3200 K for 4.5 ps, cooled it to 1400 K in 9 ps and then to 100 K, and relaxed it. r²SCAN in our DFT code at 500 eV (PAW, Γ point, dipole correction) then relaxed it for up to 12 steps, towards 0.12 eV/Å. Atoms tagged 0 stayed where the potentials put them, and those tagged 2 moved as one body. The undoped stacks' and crystalline oxides' values were calculated beforehand in our DFT code, with the same PAW files. A threshold shift is the vacuum step of a blank, which is the same stack with a layer of HfO₂, less this stack's. The learned potential is poor for open 4f shells, so it melted Y in place of Dy, and only the DFT relaxation tells the two apart. There Dy is trivalent, with its 4f electrons held in the core, so their levels are left out of the gap.", "check_against_measurements": "This method missed its check: for six elements, differences between mean shifts were 0.32 V off, where 0.25 was allowed and predicting no change gives 0.44. That supports a large change's direction, and not its size. The other quantities are unchecked. Measured with Dy alone, in other stacks: about −0.25 V from a 1 nm cap, of which an unknown share reached the interface (Van Elshocht et al., Journal of Vacuum Science and Technology B 27, 209, 2009). No measured shift was compared for Hg.", "limits": "There is no silicon channel, gate metal or fixed charge, and the layer was put at the interface by hand. The potentials have no explicit long-range electrostatics. PET-MAD's energies favour large dipoles more than r²SCAN's do, so it probably exaggerates differences between layers. The slab's free faces can set its gap. The melt's height is fixed by an assumed volume for each oxide, which the added thickness mostly repeats.", "note": "This is one small glass. Its step scatters from glass to glass by 0.6 to 1.2 V, depending on the layer, so only the mean of many is a prediction. A state's shares are as our DFT code divides it among the atoms, and another division would give other shares.", "caution": "Some of these results are doubtful; see the notes after them.", "zero_of_the_shifts": "The blank only adds HfO₂ to HfO₂, which should shift nothing, yet its vacuum step lies 0.26 ± 0.05 V from that of the stack with no layer, for an unknown cause. So the zero of these shifts is unsure by about that much, and those from the blank were mostly more negative than the measured ones.", "r2SCAN": {"vacuum_step_hafnia_less_silica_eV": -0.816, "slab_gap_eV": 1.834, "highest_filled_state_shares": {"O": 0.9, "Si": 0.0, "Hf": 0.03, "Hg": 0.05, "Dy": 0.01}, "lowest_empty_state_shares": {"O": 0.37, "Si": 0.01, "Hf": 0.03, "Hg": 0.58, "Dy": 0.01}, "threshold_shift_V": -0.211, "largest_force_left_eV_per_angstrom": 0.609, "dopants": {"Dy": {"effective_coordination_number": 5.68, "oxygen_bond_angstrom": 2.277, "share_of_its_oxygens_on_Si": 0.35, "share_of_its_oxygens_on_Hf": 0.7}, "Hg": {"effective_coordination_number": 1.48, "oxygen_bond_angstrom": 2.09, "share_of_its_oxygens_on_Si": 0.33, "share_of_its_oxygens_on_Hf": 0.67}}, "Si_O_Si_bridges": 44, "oxygens_on_one_Si": 8, "O_O_bonds": 1}, "structure_from_the_learned_potentials": {"cell_angstrom": [10.5, 10.5, 29.0], "elements": "O Si O Si O O O O O O Si O Si O O O O Si O Si O O O Si O O Si O O O O Si Si Si O O Si O Si O O O O O O O Si Si Si O Si O Si Si O Si O O O O Si O Si Si O O O O O O Si O O Hf O O O O O O O Hf O O Hf O O Hf Hf Hf Hf O O O O O Hf O O O O O Hf O Hf Hf Hf O Hf O Hf Hf O O O Hf O Hf Hf O O O O Hf O O O O O O Hf O O Hf O O Hf O O Hf Hf O O O Hg O Hg O Dy Dy O O O Dy O O O Hg O O Hg Dy", "tags": "100011000101101101011011100110011111000111001110001001111000010000000100112112122211122211122211212112212121122112112112212212222112221121122211111111111111111111", "positions_angstrom": [[1.039, 2.647, 10.574], [8.499, 0.38, 6.483], [6.005, 5.307, 8.075], [9.253, 5.872, 7.018], [5.817, 1.838, 11.949], [6.728, 3.573, 10.137], [2.183, 1.842, 8.264], [8.112, 10.235, 7.926], [0.698, 2.908, 6.343], [6.129, 8.911, 9.168], [9.8, 2.844, 7.19], [9.622, 6.054, 10.982], [0.967, 1.608, 9.379], [5.594, 0.103, 7.456], [2.628, 4.012, 11.894], [7.87, 0.465, 12.823], [1.512, 9.627, 7.932], [6.543, 8.31, 10.613], [10.091, 1.973, 8.527], [9.366, 7.279, 9.9], [4.292, 4.375, 9.734], [7.318, 10.379, 5.471], [6.972, 0.716, 10.008], [3.829, 4.848, 11.243], [6.12, 9.494, 11.702], [7.854, 5.862, 6.186], [1.434, 7.113, 6.169], [7.803, 9.921, 15.468], [2.744, 8.642, 9.861], [1.994, 0.681, 5.903], [9.397, 4.352, 7.556], [1.351, 9.159, 10.574], [8.068, 0.656, 14.487], [1.333, 3.078, 12.108], [9.258, 5.715, 13.812], [5.946, 6.925, 11.125], [5.011, 2.874, 6.268], [5.503, 6.865, 5.968], [4.252, 7.87, 5.976], [8.172, 8.172, 10.498], [1.737, 8.723, 12.085], [1.012, 0.198, 10.23], [9.069, 6.907, 8.281], [4.816, 9.271, 5.26], [0.18, 8.214, 9.987], [3.294, 6.391, 11.514], [6.319, 3.392, 11.734], [2.5, 8.381, 8.324], [2.096, 2.129, 6.659], [8.59, 2.023, 6.46], [2.359, 7.253, 12.557], [5.71, 4.23, 5.687], [5.738, 3.947, 8.951], [10.157, 5.591, 12.469], [9.446, 7.952, 16.572], [6.721, 0.513, 11.653], [0.016, 3.996, 12.506], [1.685, 7.072, 7.788], [0.053, 6.23, 6.05], [9.991, 10.393, 6.177], [1.025, 9.971, 6.402], [5.123, 4.435, 12.154], [6.66, 10.376, 8.638], [6.28, 5.552, 6.474], [3.852, 8.416, 7.442], [5.303, 1.534, 5.386], [3.381, 3.003, 6.234], [5.571, 2.79, 7.812], [1.128, 8.597, 5.574], [9.441, 1.513, 14.701], [5.718, 0.02, 5.833], [2.946, 6.941, 5.483], [1.098, 8.045, 19.737], [1.264, 9.62, 18.242], [6.377, 9.34, 21.92], [9.878, 2.967, 18.087], [1.133, 5.467, 20.058], [6.374, 4.094, 21.922], [4.626, 2.766, 19.941], [8.127, 3.768, 23.733], [8.126, 9.019, 23.733], [4.624, 5.208, 22.215], [1.017, 6.395, 12.881], [5.817, 2.701, 17.664], [9.79, 1.547, 19.57], [9.875, 9.342, 21.917], [1.133, 1.325, 23.68], [8.125, 10.457, 22.207], [1.146, 4.12, 18.337], [5.374, 1.285, 16.175], [8.225, 4.276, 18.249], [9.878, 1.367, 21.726], [4.627, 1.325, 23.68], [2.873, 4.095, 21.922], [1.152, 0.218, 20.058], [2.974, 0.3, 18.21], [4.627, 10.456, 22.208], [4.672, 0.169, 20.072], [1.124, 3.766, 23.74], [2.898, 8.26, 17.97], [4.683, 9.876, 16.229], [6.376, 6.618, 21.73], [2.875, 7.872, 23.312], [8.181, 5.462, 20.056], [2.875, 2.619, 23.307], [4.543, 4.174, 18.468], [9.876, 2.621, 23.308], [8.355, 4.604, 16.229], [2.852, 1.648, 19.662], [1.121, 9.019, 23.734], [1.126, 5.206, 22.215], [9.92, 6.888, 19.619], [3.214, 7.552, 13.898], [2.878, 1.372, 21.72], [8.077, 0.281, 20.071], [2.872, 6.885, 19.56], [4.621, 3.766, 23.736], [6.42, 6.828, 19.525], [4.589, 9.417, 18.29], [9.879, 4.091, 21.921], [8.119, 1.329, 23.677], [2.89, 5.479, 18.127], [1.132, 6.578, 23.684], [1.124, 10.458, 22.207], [1.092, 2.713, 19.864], [2.88, 6.622, 21.728], [2.874, 9.346, 21.925], [9.875, 6.617, 21.73], [8.127, 6.577, 23.686], [9.914, 5.513, 18.125], [6.322, 1.524, 19.576], [6.374, 1.368, 21.721], [4.627, 9.015, 23.733], [6.377, 7.869, 23.312], [4.602, 5.456, 20.095], [6.347, 5.286, 18.201], [9.876, 7.874, 23.309], [4.68, 7.944, 19.787], [8.203, 7.931, 19.414], [6.374, 2.62, 23.305], [8.128, 5.207, 22.213], [4.626, 6.575, 23.69], [3.728, 2.016, 15.503], [7.93, 2.752, 19.573], [6.026, 7.608, 15.676], [7.573, 3.754, 12.592], [4.499, 4.799, 15.333], [10.455, 7.936, 17.645], [8.557, 3.487, 14.37], [10.105, 5.896, 15.899], [0.936, 4.116, 16.194], [6.288, 0.26, 17.984], [1.365, 10.3, 16.199], [8.142, 9.47, 17.687], [6.88, 1.793, 14.891], [6.198, 8.057, 17.769], [1.533, 2.042, 13.284], [2.5, 9.041, 15.112], [9.964, 0.171, 18.109], [2.848, 2.979, 18.062], [5.955, 6.987, 13.217], [1.536, 1.956, 15.424]]}, "structure_after_r2SCAN": {"cell_angstrom": [10.5, 10.5, 29.0], "elements": "O Si O Si O O O O O O Si O Si O O O O Si O Si O O O Si O O Si O O O O Si Si Si O O Si O Si O O O O O O O Si Si Si O Si O Si Si O Si O O O O Si O Si Si O O O O O O Si O O Hf O O O O O O O Hf O O Hf O O Hf Hf Hf Hf O O O O O Hf O O O O O Hf O Hf Hf Hf O Hf O Hf Hf O O O Hf O Hf Hf O O O O Hf O O O O O O Hf O O Hf O O Hf O O Hf Hf O O O Hg O Hg O Dy Dy O O O Dy O O O Hg O O Hg Dy", "tags": "100011000101101101011011100110011111000111001110001001111000010000000100112112122211122211122211212112212121122112112112212212222112221121122211111111111111111111", "positions_angstrom": [[0.97, 2.746, 10.511], [8.499, 0.38, 6.483], [6.005, 5.307, 8.075], [9.253, 5.872, 7.018], [5.908, 1.912, 11.975], [6.74, 3.62, 10.137], [2.183, 1.842, 8.264], [8.112, 10.235, 7.926], [0.698, 2.908, 6.343], [6.16, 8.937, 9.234], [9.8, 2.844, 7.19], [9.784, 6.079, 10.814], [0.967, 1.646, 9.363], [5.594, 0.103, 7.456], [2.561, 4.133, 11.809], [8.084, 0.693, 12.626], [1.512, 9.627, 7.932], [6.644, 8.386, 10.673], [10.091, 1.973, 8.527], [9.427, 7.346, 9.834], [4.266, 4.355, 9.664], [7.318, 10.379, 5.471], [6.955, 0.802, 9.952], [3.778, 4.879, 11.119], [6.28, 9.587, 11.753], [7.854, 5.862, 6.186], [1.434, 7.113, 6.169], [7.499, 10.478, 15.306], [2.773, 8.69, 9.848], [1.994, 0.681, 5.903], [9.397, 4.352, 7.556], [1.384, 9.23, 10.546], [8.195, 1.003, 14.258], [1.303, 3.162, 12.021], [9.272, 6.017, 13.565], [6.026, 6.993, 11.144], [5.011, 2.874, 6.268], [5.503, 6.865, 5.968], [4.252, 7.87, 5.976], [8.255, 8.201, 10.524], [1.773, 8.765, 12.049], [1.069, 0.277, 10.254], [9.069, 6.907, 8.281], [4.816, 9.271, 5.26], [0.206, 8.322, 9.927], [3.348, 6.447, 11.348], [6.355, 3.47, 11.724], [2.5, 8.381, 8.324], [2.096, 2.129, 6.659], [8.59, 2.023, 6.46], [2.453, 7.3, 12.438], [5.71, 4.23, 5.687], [5.738, 3.947, 8.951], [10.244, 5.723, 12.324], [9.191, 8.299, 16.072], [6.826, 0.613, 11.585], [0.01, 4.1, 12.48], [1.685, 7.072, 7.788], [0.053, 6.23, 6.05], [9.991, 10.393, 6.177], [1.025, 9.971, 6.402], [5.035, 4.413, 12.076], [6.66, 10.376, 8.638], [6.28, 5.552, 6.474], [3.852, 8.416, 7.442], [5.303, 1.534, 5.386], [3.381, 3.003, 6.234], [5.571, 2.79, 7.812], [1.128, 8.597, 5.574], [9.625, 1.702, 14.555], [5.718, 0.02, 5.833], [2.946, 6.941, 5.483], [0.977, 8.237, 19.253], [1.105, 9.799, 17.789], [6.252, 9.541, 21.465], [9.727, 3.172, 17.633], [1.045, 5.678, 19.594], [6.25, 4.294, 21.466], [4.474, 2.958, 19.493], [8.002, 3.968, 23.277], [8.002, 9.219, 23.278], [4.5, 5.408, 21.76], [1.132, 6.427, 12.788], [5.817, 2.922, 17.258], [9.67, 1.746, 19.126], [9.751, 9.542, 21.462], [1.008, 1.526, 23.225], [8.001, 10.657, 21.752], [1.01, 4.322, 17.905], [5.648, 1.421, 15.776], [8.111, 4.477, 17.853], [9.754, 1.568, 21.27], [4.502, 1.526, 23.224], [2.748, 4.295, 21.467], [1.017, 0.419, 19.599], [2.803, 0.48, 17.76], [4.502, 10.656, 21.752], [4.533, 0.381, 19.596], [0.999, 3.966, 23.285], [2.785, 8.437, 17.496], [4.502, 10.289, 15.794], [6.251, 6.818, 21.275], [2.75, 8.072, 22.856], [8.027, 5.655, 19.591], [2.75, 2.819, 22.852], [4.413, 4.315, 18.066], [9.751, 2.822, 22.853], [8.236, 5.024, 15.87], [2.706, 1.817, 19.218], [0.997, 9.219, 23.279], [1.001, 5.406, 21.759], [9.801, 7.099, 19.205], [3.349, 7.567, 13.751], [2.754, 1.572, 21.264], [7.962, 0.46, 19.584], [2.757, 7.069, 19.104], [4.497, 3.966, 23.28], [6.274, 7.046, 19.14], [4.43, 9.655, 17.823], [9.754, 4.291, 21.466], [7.994, 1.529, 23.222], [2.805, 5.64, 17.646], [1.007, 6.778, 23.228], [1.0, 10.658, 21.751], [0.972, 2.925, 19.393], [2.756, 6.822, 21.272], [2.75, 9.546, 21.47], [9.751, 6.818, 21.275], [8.003, 6.778, 23.23], [9.826, 5.702, 17.744], [6.219, 1.737, 19.179], [6.249, 1.568, 21.266], [4.502, 9.216, 23.278], [6.252, 8.07, 22.857], [4.472, 5.658, 19.633], [6.169, 5.513, 17.749], [9.751, 8.074, 22.854], [4.554, 8.166, 19.324], [8.061, 8.111, 19.026], [6.249, 2.821, 22.85], [8.003, 5.408, 21.757], [4.501, 6.775, 23.234], [4.086, 2.577, 15.012], [7.82, 2.951, 19.186], [5.892, 6.901, 15.712], [7.499, 4.091, 12.593], [4.915, 4.448, 14.709], [10.251, 8.146, 17.147], [8.83, 3.771, 14.208], [10.078, 6.328, 15.62], [0.729, 4.31, 15.741], [6.178, 0.454, 17.598], [1.312, 10.456, 15.749], [8.019, 9.673, 17.414], [7.116, 2.265, 14.58], [6.067, 8.25, 17.291], [1.6, 2.086, 13.135], [2.479, 9.122, 14.797], [9.86, 0.392, 17.649], [2.702, 3.121, 17.531], [5.969, 6.592, 13.129], [1.578, 2.127, 15.24]]}, "notes_on_the_results": {"known_limit": "Where our DFT code holds a lanthanide's 4f shell in the core, it uses pslibrary's PAW files with an added f projector. That projector was set by agreement with VASP, so a repeat in VASP isn't wholly independent. "}, "run_times": ["melt and quench of 2 cells with the learned potential PET-MAD, 64 runs (162 atoms): 2,277 to 5,205 s each on 4 vCPUs (AMD EPYC, Intel Xeon).", "r²SCAN relaxation in our DFT code, 122 runs (162 atoms): 187 to 1,549 s each on 16 vCPUs (AMD EPYC, Intel Xeon).", "HSE06 single point in our DFT code, 3 runs (162 atoms): 560 to 1,473 s each on 16 vCPUs (AMD EPYC, Intel Xeon)."]}